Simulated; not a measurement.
{"formula": "Ba3Zn4Al2", "space_group": "C2/m", "property": "orbital make-up of the electronic states", "method": {"name": "r²SCAN, with Löwdin's projections of the states", "program": "our DFT code", "known_error": "In our tests on 61 crystals, our DFT code and VASP agreed within 0.05 eV on a centre and 1 point on a share nine times in ten, but another choice of orbitals often changes a share by 10 to 60% of itself, and typically moves a centre by 0.1 eV, or by 0.3 for an early metal's d and 0.7 for a metal's p."}, "notes": ["Our DFT code projects the states on free atoms' orbitals, made orthogonal by Löwdin's method, and our own script averages over energy, so counts and shares are approximate.", "A shell's centre is the mean energy of the middle 80% of its filled states, over all its element's atoms, and its marks are the means around their 10% and 90% points. Its count includes its share of the bonds, so a formally empty shell has one too.", "In our tests against measurement (in arXiv:1505.05245 and arXiv:2007.11150), r²SCAN put the d states of Zn and Cd 1.6 to 3.2 eV too high.", "Energies are from the Fermi level, and states are counted down to −17 eV. A shell may have gaps between its marks, so its centre is a mean and needn't be a level. Weight in a distant band can pull a mark far out, and the centre too.", "Densities of states are of both spins, and are converged to about 5%, except beside narrow peaks and in dips. Those at the Fermi level are averaged over about 0.1 eV, so beside a steep edge they take in its tail.", "The rest of the states lies in shells that aren't named, such as most elements' outer s, or in no orbital, as between the atoms. Most metals' empty p shells aren't projected on, so their neighbours' counts and shares take in part of that weight.", "The empty d shell of Ba is projected on for the shares, and not for the counts.", "The d shell of Ba is wide enough to take in part of the neighbours' states, so its weight at the Fermi level can be too high.", "These states are calculated without spin–orbit coupling, which would split Ba 5p."], "values": {"filled_shells": {"Ba 5p": {"electrons_per_atom": 6.0, "centre_eV": -14.17, "lower_mark_eV": -14.5, "upper_mark_eV": -13.9}, "Zn 3d": {"electrons_per_atom": 10.0, "centre_eV": -7.5, "lower_mark_eV": -7.9, "upper_mark_eV": -7.3}, "Al 3p": {"electrons_per_atom": 3.6, "centre_eV": -2.17, "lower_mark_eV": -6.2, "upper_mark_eV": -0.4}}, "states_at_the_fermi_level_per_eV_per_atom": 0.6, "mean_states_per_eV_per_atom_in_ranges_from_the_fermi_level": {"−1.5 to 0 eV": 0.55, "−0.3 to 0 eV": 0.51, "0 to 0.3 eV": 0.71, "0 to 1.5 eV": 0.63}, "shares_at_the_fermi_level_percent": {"Ba 5d": 54, "Al 3p": 20, "Zn 3d": 1, "the rest": 25}, "states_at_the_fermi_level_per_eV_per_atom_of_its_element": {"Ba 5d": 0.98, "Zn 3d": 0.01, "Al 3p": 0.53}}, "structure": {"cell": {"a": 12.073, "b": 4.442, "c": 9.583, "beta": 100.72}, "sites": [["Ba", "2a", 0, 0, 0], ["Ba", "4i", 0.3896, 0, 0.6122], ["Zn", "4i", 0.1171, 0, 0.6771], ["Zn", "4i", 0.2673, 0, 0.9278], ["Al", "4i", 0.3085, 0, 0.2098]], "relaxed_in": "r²SCAN", "starting_structure": "a calculated one from the Alexandria database"}, "ground_state": {"method": "r²SCAN", "program": "our DFT code", "energy_above_hull_meV_per_atom": 12, "magnetic_order": "none"}, "notes_on_the_results": {"notes": ["Within 1.5 eV of the Fermi level the density of states, per eV and atom and averaged over about 0.1 eV, is highest (0.78) at +0.80 eV. Within 1.5 eV of the Fermi level it is lowest (0.40) at +1.30 eV."]}, "run_times": {"this_property": ["Our DFT code, r²SCAN single point with density of states, 2 runs (9 atoms, 324 k-points, 1,792-point k-mesh for the density of states): 41 to 54 s each on 16 vCPUs (AMD EPYC).", "Of these, the runs added for the analysis of the shells (methods run: r²SCAN) used 14 vCPU-minutes.", "Of these, the runs added for the analysis of the Fermi level (methods run: r²SCAN) used 11 vCPU-minutes.", "A calculation may also rest on runs that weren't added for it."]}}